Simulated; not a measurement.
{"material": "amorphous B₂Ti₂O₇ on 4H-SiC", "family": "amorphous insulators on GaN and silicon carbide", "design": {"channel": "4H-SiC", "host": "B", "guest": "Ti", "share": 0.5, "nitrogen": 0}, "what": "one cell of amorphous B₂Ti₂O₇", "formula": "Ti20B20O70", "method": "Quenched from the melt with the learned potential PET-MAD, which also gave the vibrations, and relaxed with its cell in r²SCAN (our DFT code). The gap with vibrations is from one snapshot, so its difference from the gap at rest is noisy. A gap is at Γ. It passes over one filled level for every 20 anions, and up to as many empty ones that are spread over fewer than ten atoms. The optical permittivity is from r²SCAN in VASP.", "check_against_measurements": {"summary": "Barriers for holes were compared with 18 photoemission values from three groups, mostly of simple oxides on GaN. A change of insulator within one group's values was 0.63 eV off, against 1.03 eV for predicting no change, but among the metal oxides alone it was hardly better than predicting no change. Barriers for electrons failed the same check (1.6 eV off, no better than no change), and oxynitrides, the interface's own dipole and the other properties are unchecked.", "properties": {"barrier for holes": {"bar": "missed, with an error in a change of 0.63 eV, where 0.5 was allowed and predicting no change gives 1.03", "least_change_taken_as_resolved": "0.65 eV"}}, "failed": {"barrier for electrons": "an error in a change of 1.63 eV, against a bar of 0.50 and 1.60 for predicting no change"}}, "known_limit": "Against 12 measured cases on GaN and SiC, ten of this method's conduction edges were within about 0.8 eV, as often high as low. MgO's was about 3 eV too low, and that of an oxide of Al and Ti 1.5 eV too high. So a change in the barrier for electrons between insulators was no better than predicting none.", "caveats": ["By our own rule, a cell is partly crystallised if its cations' strongest Bragg peak is over half a perfect crystal's. Glassy ones have 0.15 to 0.4 of it, and some lie between.", "The hybrid's gaps of these glasses can miss those of real films by about 2 eV either way. Silica's is 9.9 eV against a measured 8.9 (Afanas'ev and Stesmans, 2000), and MgO's barriers on GaN are 2.3 eV for holes and 0.1 for electrons, against a measured 1.2 and 2.8 (Supardan and colleagues, 2019)."], "quench_ps": 14.1, "partly_crystallised": false, "density_g_cm3": 2.16, "optical_permittivity_zz": 2.923, "gap_ev": {"r2scan": 3.843, "hse06": 5.107, "dielectric_dependent_pbe0": 6.831, "dielectric_dependent_pbe0_with_vibrations": 6.569}, "cations": {"B": {"anions_around": 3.0, "median_bond_angstrom": 1.367}, "Ti": {"anions_around": 4.6, "median_bond_angstrom": 1.825}}, "largest_force_left_ev_angstrom": 0.056, "structure_from_learned_potential": {"lattice_angstrom": [[11.943, 0.0, 0.0], [0.0, 11.943, 0.0], [0.0, 0.0, 11.943]], "sites_fractional": [["B", 0.3505, 0.2282, 0.1086], ["O", 0.5315, 0.9404, 0.0657], ["O", 0.1714, 0.6912, 0.8833], ["Ti", 0.2582, 0.8156, 0.1623], ["O", 0.7164, 0.8064, 0.2135], ["Ti", 0.0683, 0.9383, 0.5194], ["O", 0.3681, 0.3321, 0.0612], ["O", 0.319, 0.3937, 0.7831], ["Ti", 0.8812, 0.9657, 0.9507], ["O", 0.4993, 0.4109, 0.8756], ["O", 0.442, 0.528, 0.1652], ["O", 0.9766, 0.8379, 0.593], ["O", 0.9541, 0.0042, 0.4415], ["Ti", 0.2184, 0.6739, 0.5986], ["O", 0.5887, 0.9733, 0.5868], ["B", 0.1736, 0.0627, 0.7076], ["O", 0.9458, 0.0651, 0.0956], ["Ti", 0.2819, 0.2877, 0.6646], ["O", 0.1229, 0.463, 0.9064], ["O", 0.5053, 0.068, 0.7278], ["Ti", 0.5251, 0.0897, 0.0337], ["O", 0.2479, 0.1834, 0.1285], ["O", 0.5698, 0.5734, 0.5916], ["Ti", 0.4417, 0.4628, 0.0306], ["O", 0.0416, 0.9106, 0.9335], ["B", 0.7814, 0.8871, 0.1678], ["O", 0.1902, 0.8267, 0.5457], ["B", 0.0891, 0.3385, 0.5063], ["O", 0.1728, 0.9602, 0.3915], ["Ti", 0.2366, 0.5531, 0.8536], ["O", 0.4, 0.9684, 0.4119], ["O", 0.2896, 0.774, 0.306], ["Ti", 0.0907, 0.1718, 0.0849], ["B", 0.6576, 0.7247, 0.1572], ["Ti", 0.2978, 0.8554, 0.4325], ["O", 0.8866, 0.6965, 0.6998], ["B", 0.4235, 0.3559, 0.812], ["B", 0.6373, 0.9214, 0.4962], ["O", 0.8148, 0.188, 0.5066], ["O", 0.2833, 0.6033, 0.7147], ["O", 0.7117, 0.2171, 0.775], ["O", 0.082, 0.1465, 0.2415], ["B", 0.0546, 0.4097, 0.9805], ["O", 0.5009, 0.6158, 0.3747], ["O", 0.8572, 0.2825, 0.0426], ["Ti", 0.8285, 0.0684, 0.3988], ["B", 0.8951, 0.2653, 0.5411], ["O", 0.8582, 0.3325, 0.6253], ["O", 0.9545, 0.4556, 0.0129], ["O", 0.7588, 0.3855, 0.8928], ["B", 0.4682, 0.1466, 0.7997], ["B", 0.8633, 0.3965, 0.0529], ["O", 0.2472, 0.1496, 0.7185], ["B", 0.1137, 0.9981, 0.8957], ["O", 0.4469, 0.12, 0.9074], ["O", 0.8406, 0.9595, 0.2351], ["B", 0.4928, 0.8339, 0.0794], ["O", 0.1533, 0.3327, 0.6024], ["O", 0.9338, 0.695, 0.9438], ["O", 0.1302, 0.7513, 0.1062], ["O", 0.6515, 0.431, 0.7066], ["Ti", 0.7118, 0.2815, 0.6454], ["Ti", 0.2023, 0.0692, 0.277], ["O", 0.5964, 0.1783, 0.5872], ["O", 0.79, 0.9005, 0.0552], ["O", 0.5633, 0.7453, 0.0978], ["O", 0.5047, 0.1373, 0.3993], ["O", 0.4438, 0.1644, 0.1355], ["Ti", 0.5071, 0.2742, 0.4679], ["B", 0.2021, 0.4859, 0.4156], ["O", 0.3765, 0.7424, 0.5277], ["O", 0.3813, 0.8086, 0.0741], ["O", 0.121, 0.4042, 0.4197], ["O", 0.2798, 0.4817, 0.3337], ["O", 0.4478, 0.2545, 0.7602], ["Ti", 0.4286, 0.4986, 0.3097], ["O", 0.8231, 0.8725, 0.8433], ["B", 0.5662, 0.0748, 0.6303], ["B", 0.4066, 0.081, 0.3868], ["O", 0.3456, 0.5525, 0.9575], ["B", 0.9802, 0.7375, 0.6463], ["O", 0.6105, 0.8103, 0.4815], ["B", 0.6102, 0.4693, 0.6052], ["O", 0.0748, 0.6742, 0.6509], ["O", 0.1577, 0.9849, 0.7916], ["O", 0.2036, 0.5711, 0.4904], ["O", 0.6099, 0.4981, 0.0263], ["Ti", 0.0701, 0.7535, 0.968], ["O", 0.0848, 0.3087, 0.0272], ["O", 0.1268, 0.0889, 0.9588], ["Ti", 0.5189, 0.6907, 0.5018], ["O", 0.3143, 0.1399, 0.3536], ["O", 0.9972, 0.272, 0.4924], ["O", 0.8582, 0.1451, 0.2659], ["O", 0.4906, 0.3659, 0.3477], ["Ti", 0.7704, 0.2221, 0.9287], ["O", 0.7097, 0.6227, 0.8529], ["O", 0.6187, 0.382, 0.5285], ["B", 0.6963, 0.5241, 0.1017], ["O", 0.6968, 0.6181, 0.166], ["O", 0.1153, 0.0498, 0.6113], ["B", 0.8857, 0.0621, 0.1925], ["O", 0.657, 0.159, 0.0077], ["O", 0.2304, 0.9613, 0.1707], ["O", 0.7853, 0.4557, 0.1131], ["Ti", 0.6561, 0.4809, 0.8649], ["O", 0.7105, 0.9769, 0.4301], ["O", 0.8585, 0.1, 0.8924], ["Ti", 0.8281, 0.7203, 0.8356], ["O", 0.3793, 0.2938, 0.5475]]}, "structure_after_r2scan": {"lattice_angstrom": [[12.393, -0.605, 0.335], [-0.605, 11.462, 0.589], [0.335, 0.589, 12.483]], "sites_fractional": [["B", 0.3479, 0.2124, 0.0853], ["O", 0.4966, 0.909, 0.0422], ["O", 0.1758, 0.7102, 0.919], ["Ti", 0.242, 0.7787, 0.1875], ["O", 0.6615, 0.8033, 0.1862], ["Ti", 0.0855, 0.9273, 0.522], ["O", 0.374, 0.3247, 0.04], ["O", 0.3433, 0.3729, 0.781], ["Ti", 0.8884, 0.9718, 0.9564], ["O", 0.5055, 0.4268, 0.8664], ["O", 0.44, 0.5005, 0.1625], ["O", 0.0002, 0.7964, 0.5814], ["O", 0.9789, 0.0034, 0.4577], ["Ti", 0.2408, 0.6636, 0.6079], ["O", 0.5845, 0.9828, 0.5752], ["B", 0.177, 0.0467, 0.7154], ["O", 0.9352, 0.0595, 0.0934], ["Ti", 0.2779, 0.292, 0.6752], ["O", 0.1331, 0.4627, 0.926], ["O", 0.5053, 0.0658, 0.7173], ["Ti", 0.5007, 0.0665, 0.0078], ["O", 0.2432, 0.1669, 0.1113], ["O", 0.5668, 0.6149, 0.5831], ["Ti", 0.4469, 0.4698, 0.0239], ["O", 0.0466, 0.9101, 0.9742], ["B", 0.7387, 0.8894, 0.144], ["O", 0.2111, 0.82, 0.5536], ["B", 0.0862, 0.372, 0.5652], ["O", 0.1787, 0.9497, 0.3911], ["Ti", 0.2392, 0.582, 0.8814], ["O", 0.3939, 0.9715, 0.3664], ["O", 0.2626, 0.7438, 0.3297], ["Ti", 0.0873, 0.1558, 0.0852], ["B", 0.6291, 0.7094, 0.1304], ["Ti", 0.298, 0.8488, 0.4245], ["O", 0.9434, 0.673, 0.7399], ["B", 0.4459, 0.3562, 0.8057], ["B", 0.6498, 0.9505, 0.4924], ["O", 0.8992, 0.2297, 0.4681], ["O", 0.2846, 0.6278, 0.7416], ["O", 0.7119, 0.2242, 0.7651], ["O", 0.0857, 0.0967, 0.2297], ["B", 0.0499, 0.4043, 0.9925], ["O", 0.5015, 0.638, 0.355], ["O", 0.8196, 0.2775, 0.0309], ["Ti", 0.8761, 0.0918, 0.4106], ["B", 0.8909, 0.312, 0.5378], ["O", 0.7922, 0.3475, 0.5653], ["O", 0.951, 0.4452, 0.9984], ["O", 0.7537, 0.394, 0.8744], ["B", 0.4769, 0.1442, 0.7857], ["B", 0.8492, 0.3936, 0.0372], ["O", 0.2561, 0.1375, 0.7211], ["B", 0.1085, 0.0019, 0.9086], ["O", 0.4334, 0.1036, 0.8858], ["O", 0.7756, 0.9749, 0.2045], ["B", 0.4657, 0.7936, 0.0735], ["O", 0.149, 0.34, 0.6484], ["O", 0.9368, 0.6859, 0.9738], ["O", 0.1127, 0.719, 0.1383], ["O", 0.6539, 0.4762, 0.7], ["Ti", 0.6745, 0.3124, 0.6537], ["Ti", 0.2141, 0.0515, 0.2581], ["O", 0.5975, 0.1949, 0.5745], ["O", 0.7793, 0.8883, 0.0399], ["O", 0.5405, 0.7118, 0.0707], ["O", 0.4694, 0.1473, 0.4276], ["O", 0.4292, 0.1408, 0.1052], ["Ti", 0.4919, 0.2887, 0.4831], ["B", 0.2313, 0.4796, 0.4488], ["O", 0.389, 0.7536, 0.5139], ["O", 0.3617, 0.7528, 0.1077], ["O", 0.1323, 0.4133, 0.4653], ["O", 0.291, 0.4811, 0.3544], ["O", 0.4941, 0.2654, 0.7564], ["Ti", 0.4324, 0.5061, 0.306], ["O", 0.8766, 0.8778, 0.8448], ["B", 0.5644, 0.081, 0.6198], ["B", 0.3951, 0.0922, 0.3691], ["O", 0.3571, 0.5649, 0.9581], ["B", 0.0128, 0.6996, 0.6503], ["O", 0.6173, 0.8465, 0.4527], ["B", 0.5961, 0.5072, 0.6104], ["O", 0.0942, 0.6298, 0.6337], ["O", 0.1396, 0.9767, 0.8086], ["O", 0.2681, 0.5434, 0.5291], ["O", 0.6109, 0.4896, 0.0141], ["Ti", 0.0676, 0.748, 0.0043], ["O", 0.0665, 0.3056, 0.059], ["O", 0.1146, 0.1075, 0.9471], ["Ti", 0.5219, 0.7146, 0.474], ["O", 0.3186, 0.1494, 0.3173], ["O", 0.9775, 0.3601, 0.586], ["O", 0.8835, 0.1269, 0.2646], ["O", 0.4986, 0.3831, 0.3596], ["Ti", 0.757, 0.2184, 0.9123], ["O", 0.7301, 0.6418, 0.8566], ["O", 0.5755, 0.4111, 0.5553], ["B", 0.6933, 0.5213, 0.0808], ["O", 0.687, 0.6145, 0.1404], ["O", 0.1355, 0.0242, 0.6207], ["B", 0.8661, 0.056, 0.1847], ["O", 0.6364, 0.1363, 0.9799], ["O", 0.24, 0.9331, 0.1727], ["O", 0.7838, 0.4656, 0.0863], ["Ti", 0.662, 0.4939, 0.8561], ["O", 0.7444, 0.0157, 0.4575], ["O", 0.8512, 0.1058, 0.8943], ["Ti", 0.8662, 0.7195, 0.8506], ["O", 0.3635, 0.3022, 0.5529]]}, "run_times": ["r²SCAN and HSE06 on the channel's crystal in our DFT code (8 atoms): 8 s on 16 vCPUs (Intel Xeon).", "melt, quench and vibrations of the glass with PET-MAD, 6 runs (110 atoms): 1,914 to 2,860 s each on 4 vCPUs (AMD EPYC).", "r²SCAN relaxation of the glass in our DFT code, 6 runs (110 atoms): 242 to 987 s each on 16 vCPUs (AMD EPYC, Intel Xeon).", "levels of the glass in our DFT code, once with HSE06 and twice with dielectric-dependent PBE0, 6 runs (110 atoms): 272 to 730 s each on 16 vCPUs (AMD EPYC, Intel Xeon).", "melt and quench of the insulator on the channel with PET-MAD, 10 runs (290 atoms): 755 to 3,116 s each on 16 vCPUs (AMD EPYC, Intel Xeon).", "r²SCAN relaxation of the stack in our DFT code, 10 runs (386 atoms): 198 to 792 s each on 16 vCPUs (Intel Xeon)."]}